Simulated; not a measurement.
{"formula": "BP", "space_group": "R-3m", "property": "spin–orbit splittings at the band edges", "method": {"name": "r²SCAN with spin–orbit coupling", "program": "dft", "known_error": "In our tests on 11 semiconductors with no atom heavier than tellurium, r²SCAN's split-off energies were typically 5% under the measured ones (in Carrier and Wei, arXiv:cond-mat/0403409), while its gaps are usually too narrow, and its spin splittings have had only one test against measurement (Sakano et al., arXiv:1205.3005)."}, "notes": ["The bands, and so the gap, were made self-consistent with spin–orbit coupling, with no atom moved.", "The crystal has an inversion, which with time reversal keeps every level twofold, so no band's spins are split.", "Coordinates of k are in the reciprocal axes of the conventional cell."], "values": {"r²SCAN_gap_without_the_coupling_eV": 0.98, "r²SCAN_gap_with_the_coupling_eV": 0.98, "valence_top_at": "Γ", "conduction_bottom_at": "near k = (0, 0.44, 1.26)", "valence_spin_splitting_meV": 0, "valence_spin_splitting_coefficient_α_eV_Å": 0, "conduction_spin_splitting_meV": 0, "conduction_spin_splitting_coefficient_α_eV_Å": 0}, "measured": ["Measured on BP (adamantine, F-43m): band gap 2.0 eV (300 K).", "Measured on BP (F-43m): band gap 2.0 eV (298 K)."], "structure": {"cell": {"a": 3.213, "c": 15.731}, "sites": [["B", "6c", 0, 0, 0.0564], ["P", "6c", 0, 0, 0.43]], "relaxed_in": "r²SCAN", "starting_structure": "a calculated one from the Alexandria database"}, "ground_state": {"method": "r²SCAN", "program": "dft", "energy_above_hull_meV_per_atom": 107, "magnetic_order": "none"}, "notes_on_the_results": {"notes": ["Without the coupling, neither edge is a threefold level that lies clear of the other bands, so no split-off energy is given.", "The remaining notes are on the crystal's structure and ground state.", "The crystal lies 107 meV per atom above another structure of this formula, a measured one (COD 9008835) in space group F-43m.", "At its size, the gap in r²SCAN is typically 20 to 40% too narrow, by our tests, and can be under half the real one."]}, "run_times": {"this_property": ["r²SCAN+SOC single point with band energies (4 atoms, 338 k-points, with a search for the band edges over many further k-points): 9 s on 4 vCPUs (AMD EPYC)."]}}